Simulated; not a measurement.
{"formula": "Ba3SrCa2W2O12", "space_group": "P1", "property": "refractive index and optical absorption", "method": {"name": "r²SCAN by independent particles, moved to HSE06's gap, without excitons, local fields, phonons or spin–orbit coupling", "program": "dft", "known_error": "In our tests on 54 crystals with direct gaps over 1.2 eV, it missed the refractive index measured below the gap by 3% on average, while Abbe numbers were about a quarter too high, and absorption near the edge was often only half the measured."}, "notes": ["If p, d or f levels of W form a band edge, spin–orbit coupling mixes them, which can brighten a weak or forbidden transition, though not one that parity forbids.", "The onsets share the error of HSE06's gap. In our tests on 35 oxides of early transition metals to which it gave over 4 eV, HSE06's gap was always wider than the measured one, mostly an edge of absorption, by 1.0 eV on average.", "Coordinates of k are in the reciprocal axes of the conventional cell.", "The remaining notes are on the crystal's structure and ground state.", "In a wide-gap oxide of Ti, V, Nb, Ta, Mo or W, the gap in r²SCAN is typically 0 to 15% below the measured edge of absorption, by our tests."], "values": {"refractive_index_at_long_wavelengths": 2.04, "electronic_permittivity": 4.16, "refractive_index_at_589_nm": 2.09, "birefringence_at_long_wavelengths": 0.009, "birefringence_at_589_nm": 0.009, "abbe_number": 28, "onset_of_direct_absorption_at_1_per_μm_eV": 4.77, "onset_above_band_gap_eV": 0.34, "onset_of_direct_absorption_at_10_per_μm_eV": 4.94, "direct_absorption_at_589_nm_per_μm": 0, "efficiency_of_an_ideal_solar_cell_0.5_μm_thick_by_direct_absorption_percent": 0.0}, "structure": {"cell": {"a": 5.899, "b": 5.933, "c": 10.186, "alpha": 73.31, "beta": 73.38, "gamma": 60.28}, "sites": [["Ba", "1a", 0, 0, 0], ["Ba", "1a", 0.2483, 0.2528, 0.2497], ["Ba", "1a", 0.5037, 0.498, 0.4997], ["Sr", "1a", 0.7371, 0.7574, 0.7556], ["Ca", "1a", 0.3742, 0.3765, 0.8724], ["Ca", "1a", 0.8753, 0.8751, 0.3777], ["W", "1a", 0.1252, 0.1252, 0.6278], ["W", "1a", 0.6261, 0.6258, 0.123], ["O", "1a", -0.0036, 0.455, 0.501], ["O", "1a", 0.0731, 0.9653, 0.5067], ["O", "1a", 0.1542, 0.3104, 0.745], ["O", "1a", 0.2762, 0.7945, 0.7516], ["O", "1a", 0.2724, 0.7233, 0.2272], ["O", "1a", 0.4852, 0.0343, 0.5312], ["O", "1a", 0.5022, 0.956, -0.0042], ["O", "1a", 0.5616, 0.4726, 1.0036], ["O", "1a", 0.6925, 0.7811, 0.2413], ["O", "1a", 0.7498, 0.2914, 0.2473], ["O", "1a", 0.7749, 0.1886, 0.7291], ["O", "1a", 0.9816, 0.5292, 0.0221]], "relaxed_in": "r²SCAN", "starting_structure": "a calculated one from the Materials Project"}, "ground_state": {"method": "r²SCAN", "program": "dft", "energy_above_hull_meV_per_atom": 8, "magnetic_order": "none"}, "notes_on_the_results": {"notes": ["Every transition is moved up by 1.01 eV, which makes the least direct gap 4.43 eV, as in HSE06. That is also its band gap.", "The transition across r²SCAN's least direct gap, at the zone-boundary point k = (0.5, 0.5, 0), is forbidden or nearly so: its Kane energy 2|p|²/m is under 0.01 eV. The first transition at that point whose mean Kane energy is 1 eV or more lies 0.54 eV higher.", "Direct absorption that is under 1 per μm, but can still matter in a thick piece, begins at the least direct gap of 4.43 eV.", "The polarisations' onsets lie close together: their spread, from where one reaches 1 per μm to where all do, is 0.07 eV.", "Up to 11 eV, the mean ε₂, smoothed, has peaks of 7.5 at 5.9 eV and 5.1 at 9.2 eV."]}, "run_times": {"this_property": ["HSE06 single point with band energies (20 atoms, 24 k-points, bands at 4 k-points): 47 s on 16 vCPUs (AMD EPYC).", "r²SCAN single point with independent-particle optics, 2 runs (20 atoms, 60 k-points): 56 s (1 k-point for the optics, 73 empty bands) and 4.5 min (102 empty bands) on 16 vCPUs.", "Together these used 99 vCPU-minutes."]}}